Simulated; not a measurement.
{"formula": "C12H8F12I2N2", "space_group": "P-1", "property": "band gap under pressure", "method": {"name": "r²SCAN+rVV10, from cells of slightly less and more volume with the shape and atoms relaxed, at 0 K", "program": "dft", "known_error": "In our tests of r²SCAN on nine mostly stiff crystals without moments, the gap's dE/d ln V was on average 1.0 eV from the measured one and its dE/dP 7 meV per GPa, though a soft crystal's error per GPa can be many times that."}, "notes": ["Its molecules, chains or layers are only weakly bound to one another, so the modulus, and any slope per GPa, is rough.", "The slopes leave out spin–orbit coupling, which can change them.", "The remaining notes are on the crystal's structure and ground state.", "In a crystal of molecules, the gap in r²SCAN+rVV10 was typically 35 to 45% narrower than by G₀W₀ in our tests.", "With spin–orbit coupling a gap in r²SCAN+rVV10 is usually too narrow, so it needn't be nearer the real one than the gap without."], "caution": "Some of these results are doubtful; see the notes after them.", "values": {"gap_slope_with_pressure_meV_per_GPa": 15.1, "gap_slope_with_log_volume_eV": -0.16, "least_direct_gap_slope_with_log_volume_eV": -0.38, "hydrostatic_bulk_modulus_GPa": 10.8}, "structure": {"cell": {"a": 5.194, "b": 6.682, "c": 13.685, "alpha": 74.67, "beta": 84.75, "gamma": 73.86}, "sites": [["C", "2i", 0.02, 0.29, 0.0964], ["C", "2i", 0.0323, 0.7369, 0.3245], ["C", "2i", 0.0617, 0.0356, 0.5405], ["C", "2i", 0.1518, 0.8329, 0.396], ["C", "2i", 0.2998, 0.1844, 0.0834], ["C", "2i", 0.3507, 0.0532, 0.0039], ["H", "2i", 0.2401, 0.9303, 0.0247], ["H", "2i", 0.2777, 0.1593, 0.9305], ["H", "2i", 0.3751, 0.0816, 0.157], ["H", "2i", 0.408, 0.309, 0.0621], ["N", "2i", 0.2031, 0.6237, 0.8941], ["I", "2i", 0.3496, 0.5729, 0.2359], ["F", "2i", 0.1003, 0.4016, 0.6203], ["F", "2i", 0.1421, 0.1036, 0.7381], ["F", "2i", 0.227, 0.1558, 0.4925], ["F", "2i", 0.2039, 0.8593, 0.6056], ["F", "2i", 0.2919, 0.9664, 0.339], ["F", "2i", 0.3194, 0.6696, 0.4587]], "relaxed_in": "r²SCAN+rVV10", "starting_structure": "a measured one from the Crystallography Open Database"}, "ground_state": {"method": "r²SCAN+rVV10", "program": "dft", "energy_above_hull_meV_per_atom": 312, "band_gap_eV": 4.47, "band_gap_with_spin_orbit_eV": 4.22, "magnetic_order": "none"}, "notes_on_the_results": {"notes": ["With 2% less and more volume (steps of 0.02 in ln V), and the shape and atoms relaxed, the pressure changes by +0.24 and −0.20 GPa, which is a bulk modulus of 10.8 GPa. Each 1% of volume changes a by 0.36%, b by 0.37% and c by 0.31%, and the angles too.", "The r²SCAN+rVV10 gap changes by +3 meV when squeezed and by −4 meV when stretched, so dE/d ln V is −0.16 eV and dE/dP is 15.1 meV per GPa.", "The least direct gap changes by +7 meV when squeezed and by −8 meV when stretched, so its dE/d ln V is −0.38 eV and its dE/dP is 35.2 meV per GPa.", "A slope of under 1 eV in the volume is within the method's error, so even its sign is unsure."]}, "run_times": {"this_property": ["r²SCAN+rVV10 relaxation in a fixed cell, 11 runs (36 atoms, 100 k-points): from 30 s (1 step) to 2.1 min (7 steps) on 16 vCPUs (Intel Xeon), summing to 12 min.", "r²SCAN+rVV10 single point with band energies, 3 runs (36 atoms, bands at 53 k-points): from 11 s to 16 s (both of those: 24 k-points) on 16 vCPUs (Intel Xeon), summing to 42 s.", "Together these used 3.4 vCPU-hours."]}}